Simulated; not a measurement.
{"formula": "Sn5O2(PO4)2", "space_group": "P-1", "property": "refractive index and optical absorption", "method": {"name": "r²SCAN by independent particles, moved to HSE06's gap, without excitons, local fields, phonons or spin–orbit coupling", "program": "dft", "known_error": "In our tests on 54 crystals with direct gaps over 1.2 eV, it missed the refractive index measured below the gap by 3% on average, while Abbe numbers were about a quarter too high, and absorption near the edge was often only half the measured."}, "notes": ["The onsets share the error of HSE06's gap. In our tests on 31 oxides and halides of Zn, Cd, Ga, In, Ge, Sn or Sb, HSE06's gap was nearly always narrower than the measured one, by 0.55 eV on average.", "Coordinates of k are in the reciprocal axes of the conventional cell.", "The remaining notes are on the crystal's structure and ground state.", "The gap in r²SCAN is typically 20 to 30% too narrow, by our tests."], "values": {"refractive_index_at_long_wavelengths": 1.98, "electronic_permittivity": 3.92, "refractive_index_at_589_nm": 2.06, "refractive_index_at_589_nm_by_polarisation": {"at 34° from c": 2.01, "at 56° from c": 2.07, "at 30° from a": 2.1}, "birefringence_at_long_wavelengths": 0.069, "birefringence_at_589_nm": 0.09, "abbe_number": 17, "onset_of_direct_absorption_at_1_per_μm_eV": 3.82, "onset_above_band_gap_eV": 0.28, "onset_of_direct_absorption_at_10_per_μm_eV": 4.11, "direct_absorption_at_589_nm_per_μm": 0, "efficiency_of_an_ideal_solar_cell_0.5_μm_thick_by_direct_absorption_percent": 0.4}, "structure": {"cell": {"a": 7.209, "b": 7.233, "c": 12.994, "alpha": 88.56, "beta": 86.54, "gamma": 61.73}, "sites": [["Sn", "2i", -0.0023, 0.3064, 0.3349], ["Sn", "2i", 0.062, 0.7664, 0.3684], ["Sn", "2i", 0.1964, 0.194, 0.8819], ["Sn", "2i", 0.325, 0.6928, 0.1249], ["Sn", "2i", 0.4432, 0.7828, 0.6414], ["P", "2i", 0.0617, 0.8029, 0.8954], ["P", "2i", 0.4768, 0.2385, 0.6223], ["O", "2i", 0.061, 0.7084, 0.212], ["O", "2i", 0.0792, 0.7089, 0.0062], ["O", "2i", 0.1112, 0.6266, 0.8172], ["O", "2i", 0.1154, 0.9093, 0.6494], ["O", "2i", 0.1673, 0.025, 0.1144], ["O", "2i", 0.2232, 0.8839, 0.8808], ["O", "2i", 0.3194, 0.4737, 0.6134], ["O", "2i", 0.3473, 0.7908, 0.3051], ["O", "2i", 0.3582, 0.1197, 0.6655], ["O", "2i", 0.4105, 0.8519, 0.4824]], "relaxed_in": "r²SCAN", "starting_structure": "a calculated one from the Materials Project"}, "ground_state": {"method": "r²SCAN", "program": "dft", "energy_above_hull_meV_per_atom": 0, "magnetic_order": "none"}, "notes_on_the_results": {"notes": ["Every transition is moved up by 0.51 eV, which makes the least direct gap 3.54 eV, as in HSE06. That is also its band gap.", "The transition across r²SCAN's least direct gap, at the zone-boundary point k = (0, 0, 0.5), is forbidden or nearly so: its Kane energy 2|p|²/m is under 0.01 eV. The first transition at that point whose mean Kane energy is 1 eV or more lies 0.35 eV higher.", "Some polarisation reaches 1 per μm at 3.76 eV, and at 3.91 eV all of them do, a spread of 0.16 eV. The first polarisation lies at 39° from b and the last at 19° from c, 78° apart.", "Up to 11 eV, the mean ε₂, smoothed, has a peak of 5.2 at 5.7 eV."]}, "run_times": {"this_property": ["HSE06 single point with band energies (34 atoms, 12 k-points, bands at 5 k-points): 49 s on 16 vCPUs (AMD EPYC).", "r²SCAN single point with independent-particle optics, 2 runs (34 atoms, 32 k-points): 24 s (1 k-point for the optics, 58 empty bands) and 26 min (119 empty bands) on 16 vCPUs (AMD EPYC).", "Together these used 7.3 vCPU-hours."]}}